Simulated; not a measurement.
{"formula": "Tm4Os7Ge6", "space_group": "Im-3m", "property": "relaxed structure and formation energy", "method": {"name": "r²SCAN", "program": "our DFT code", "known_error": "On compounds of trivalent lanthanides with 4f in the core in our tests, it missed measured volumes by 1.5% and five formation enthalpies by 0.1 eV per atom on average. Its competing phases and elements may have used any of our builds. Put on one zero, their energies agreed within 0.13 meV per atom in nine of ten, but about one magnetic run in fifty ended in another state."}, "notes": ["A learned potential took the relaxation's first steps, and DFT finished it. No distortion of lower symmetry was looked for, except any that an order of spins or orbitals brings, so the crystal may be unstable against one.", "The values with spin–orbit coupling rest on a further run, with no atom moved and the spins started along c. All the others leave it out. In our tests on six compounds, our DFT code and VASP differed by 0.01 eV per atom on average in the coupling's effect on the formation energy.", "The hull is built from a list of measured and predicted phases of these elements, in the same method. Most of those were relaxed by a learned potential and then loosely by DFT, which in a few left the potential's cell as it was.", "The states at the Fermi level are averaged over about 0.1 eV.", "A label such as Os1 counts that element's sites, in the structure's order.", "The formation energy is relative to hcp Tm (taken without spin, though weak 5d moments would lower that metal by about 25 meV per atom in r²SCAN with 4f frozen), hcp Os and diamond Ge.", "Our list of phases has no other structure of this formula, so none was compared.", "Tm is calculated as trivalent, with its 4f electrons held in the core, so their moment and levels are left out. Its PAW file is pslibrary's, regenerated with an added f projector that was set by agreement with VASP.", "Holding 4f in the core leaves false steps in formation energy from one lanthanide to the next. The energy above the hull mostly cancels these steps. A frozen 4f shell overstates the lanthanides' contraction.", "Its values with spin–orbit coupling are our DFT code's without it, plus the changes that VASP finds in r²SCAN, since our DFT code can't add it with our PAW files that hold 4f electrons in the core.", "r²SCAN can give a metal moments that are too large, or that the real one lacks, and can choose the wrong order."], "caution": "Some of these results are doubtful; see the notes after them.", "structure": {"cell": {"a": 8.27}, "sites": [["Tm", "8c", 0.25, 0.25, 0.25], ["Os", "2a", 0, 0, 0], ["Os", "12d", 0.25, 0, 0.5], ["Ge", "12e", 0.3109, 0, 0]], "relaxed_in": "r²SCAN", "before_relaxation": {"source": "a calculated one from the Materials Project", "space_group": "Im-3m", "cell": {"a": 8.276}, "sites": [["Tm", "8c", 0.25, 0.25, 0.25], ["Os", "2a", 0, 0, 0], ["Os", "12d", 0.25, 0, 0.5], ["Ge", "12e", 0.3108, 0, 0]]}}, "values": {"formation_energy_eV_per_atom": -0.501, "energy_above_hull_meV_per_atom": 8, "band_gap_eV": 0.0, "states_at_fermi_level_per_eV_per_atom": 0.87, "unenhanced_sommerfeld_coefficient_mJ_per_K2_per_mol_of_atoms": 2.06, "density_g_per_cm3": 14.34, "volume_Å3_per_atom": 16.64, "magnetic_order_without_4f_moments": "ferromagnetic", "kind_of_order_is_decided_in_this_method": false, "net_moment_without_4f_moments_μB_per_formula_unit": 0.97, "formation_energy_with_spin_orbit_eV_per_atom": -0.522, "band_gap_with_spin_orbit_eV": 0.0, "dimensions_of_bonding": 3, "is_polar": false, "nearest_neighbours_Å": {"Os–Ge": 2.57, "Tm–Os": 2.92}, "neighbours": {"Tm": "6 Os at 2.92 Å and 6 Ge at 2.97 Å [distorted cuboctahedron]", "Os1": "6 Ge at 2.57 Å [octahedron]", "Os2": "4 Ge at 2.59 Å, 4 Tm at 2.92 Å and 4 Os at 2.92 Å", "Ge": "5 Os (1 at 2.57 and 4 at 2.59 Å) and 4 Tm at 2.97 Å"}, "shortest_distances_of_other_pairs_Å": {"Ge–Ge": 3.13}, "lowest_mixture_of_other_formulas": [{"formula": "TmOsGe2", "space_group": "Pbam", "share_of_atoms": 0.471, "formation_energy_eV_per_atom": -0.584, "structure_is_from": "the Materials Project"}, {"formula": "Tm3Os2Ge3", "space_group": "Cmcm", "share_of_atoms": 0.314, "formation_energy_eV_per_atom": -0.746, "structure_is_by_analogy": true}, {"formula": "Os", "share_of_atoms": 0.216}], "energy_above_that_mixture_meV_per_atom": 8}, "notes_on_the_results": {"notes": ["Its moments are too faint for the states to be ranked, so the kind of order isn't decided.", "The relaxed crystal is itself among the listed phases, one from the Materials Project, and the Materials Project or the COD lists a sample in its space group.", "Its states at the Fermi level have no value with spin–orbit coupling, since the ground state and the further runs with it and without it don't all have the same net moment, which may or may not be the coupling's doing."]}, "run_times": {"relaxation_and_ground_state": ["The learned potential PET-OMat, first guess at the structure, which DFT may not use (17 atoms): 7 s on 4 vCPUs (AMD EPYC).", "Our DFT code, r²SCAN single point, 10 runs (17 atoms): from 9 s (5×5×5 k-mesh, light settings) to 26 s (5×5×5 k-mesh, spin-polarised, light settings) on 4 vCPUs (AMD EPYC), summing to 3.1 min.", "Our DFT code, r²SCAN single point, 3 runs (spin-polarised): from 17 s (34 atoms, 54 k-points, light settings) to 28 s (17 atoms, 5×5×5 k-mesh, light settings) on 16 vCPUs (AMD EPYC), summing to 66 s.", "Our DFT code, r²SCAN relaxation, 2 runs (17 atoms, 6×6×6 k-mesh, spin-polarised, 4 steps): 20 to 21 s each on 16 vCPUs (AMD EPYC).", "Our DFT code, r²SCAN single point with band energies (17 atoms, 7×7×7 k-mesh, bands at 47 k-points, spin-polarised): 29 s on 16 vCPUs (AMD EPYC)."]}}